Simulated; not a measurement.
{"material": "amorphous Si₀.₆B₀.₄O₁.₈ on GaN", "family": "amorphous insulators on GaN and silicon carbide", "design": {"channel": "GaN", "host": "Si", "guest": "B", "share": 0.4, "nitrogen": 0}, "what": "one cell of amorphous Si₀.₆B₀.₄O₁.₈", "formula": "B18O81Si27", "method": "Quenched from the melt with the learned potential PET-MAD, which also gave the vibrations, and relaxed with its cell in r²SCAN (our DFT code). The gap with vibrations is from one snapshot, so its difference from the gap at rest is noisy. A gap is at Γ. It passes over one filled level for every 20 anions, and up to as many empty ones that are spread over fewer than ten atoms. The optical permittivity is from r²SCAN in VASP.", "check_against_measurements": {"summary": "Barriers for holes were compared with 18 photoemission values from three groups, mostly of simple oxides on GaN. A change of insulator within one group's values was 0.63 eV off, against 1.03 eV for predicting no change, but among the metal oxides alone it was hardly better than predicting no change. Barriers for electrons failed the same check (1.6 eV off, no better than no change), and oxynitrides, the interface's own dipole and the other properties are unchecked.", "properties": {"barrier for holes": {"bar": "missed, with an error in a change of 0.63 eV, where 0.5 was allowed and predicting no change gives 1.03", "least_change_taken_as_resolved": "0.65 eV"}}, "failed": {"barrier for electrons": "an error in a change of 1.63 eV, against a bar of 0.50 and 1.60 for predicting no change"}}, "known_limit": "Against 12 measured cases on GaN and SiC, ten of this method's conduction edges were within about 0.8 eV, as often high as low. MgO's was about 3 eV too low, and that of an oxide of Al and Ti 1.5 eV too high. So a change in the barrier for electrons between insulators was no better than predicting none.", "caveats": ["By our own rule, a cell is partly crystallised if its cations' strongest Bragg peak is over half a perfect crystal's. Glassy ones have 0.15 to 0.4 of it, and some lie between.", "The hybrid's gaps of these glasses can miss those of real films by about 2 eV either way. Silica's is 9.9 eV against a measured 8.9 (Afanas'ev and Stesmans, 2000), and MgO's barriers on GaN are 2.3 eV for holes and 0.1 for electrons, against a measured 1.2 and 2.8 (Supardan and colleagues, 2019)."], "quench_ps": 13.8, "partly_crystallised": false, "density_g_cm3": 2.006, "optical_permittivity_zz": 2.072, "gap_ev": {"r2scan": 6.353, "hse06": 7.446, "dielectric_dependent_pbe0": 10.619, "dielectric_dependent_pbe0_with_vibrations": 10.113}, "cations": {"B": {"anions_around": 3.0, "median_bond_angstrom": 1.367}, "Si": {"anions_around": 4.0, "median_bond_angstrom": 1.619}}, "largest_force_left_ev_angstrom": 0.054, "structure_from_learned_potential": {"lattice_angstrom": [[12.294, 0.0, 0.0], [0.0, 12.294, 0.0], [0.0, 0.0, 12.294]], "sites_fractional": [["Si", 0.6831, 0.4153, 0.9687], ["O", 0.3419, 0.0626, 0.5161], ["Si", 0.5949, 0.5066, 0.29], ["O", 0.3211, 0.1197, 0.8679], ["O", 0.3584, 0.5233, 0.0325], ["O", 0.5844, 0.8733, 0.8176], ["B", 0.9582, 0.686, 0.1629], ["O", 0.2825, 0.8082, 0.2466], ["O", 0.2311, 0.9811, 0.1865], ["O", 0.0762, 0.0761, 0.0721], ["Si", 0.2598, 0.5423, 0.3494], ["Si", 0.4347, 0.1534, 0.9223], ["O", 0.6088, 0.3055, 0.6191], ["O", 0.2263, 0.8958, 0.5885], ["Si", 0.1893, 0.6676, 0.8032], ["Si", 0.5355, 0.7748, 0.0637], ["B", 0.9849, 0.8111, 0.3258], ["O", 0.5188, 0.8545, 0.6221], ["O", 0.2306, 0.9407, 0.3764], ["O", 0.5479, 0.5254, 0.4103], ["Si", 0.5924, 0.7942, 0.7141], ["Si", 0.1633, 0.093, 0.1701], ["O", 0.5513, 0.6711, 0.7364], ["B", 0.2487, 0.9103, 0.2707], ["O", 0.8501, 0.2371, 0.2139], ["O", 0.2457, 0.1935, 0.1473], ["O", 0.196, 0.6815, 0.5444], ["O", 0.7192, 0.2281, 0.3836], ["O", 0.1588, 0.5788, 0.7099], ["O", 0.7306, 0.9757, 0.9326], ["O", 0.8886, 0.6507, 0.9251], ["Si", 0.7289, 0.7075, 0.1993], ["O", 0.8386, 0.9438, 0.1186], ["O", 0.2955, 0.2456, 0.4827], ["O", 0.7455, 0.5298, 0.955], ["Si", 0.5275, 0.5494, 0.6912], ["O", 0.5257, 0.7209, 0.4852], ["O", 0.4564, 0.272, 0.8691], ["O", 0.835, 0.5367, 0.781], ["O", 0.3772, 0.3333, 0.1312], ["O", 0.6408, 0.4939, 0.6517], ["B", 0.6439, 0.3083, 0.3711], ["Si", 0.0715, 0.1145, 0.6293], ["O", 0.6592, 0.3906, 0.2974], ["O", 0.8875, 0.3476, 0.8608], ["Si", 0.6005, 0.9573, 0.9166], ["Si", 0.4645, 0.6053, 0.4702], ["Si", 0.0059, 0.6044, 0.9648], ["O", 0.7846, 0.3643, 0.662], ["B", 0.2326, 0.8715, 0.6969], ["B", 0.0469, 0.3311, 0.6445], ["Si", 0.227, 0.054, 0.8085], ["O", 0.6535, 0.7279, 0.094], ["O", 0.4988, 0.5007, 0.2002], ["O", 0.7383, 0.3421, 0.0609], ["O", 0.3042, 0.6464, 0.864], ["O", 0.1465, 0.6105, 0.3455], ["O", 0.101, 0.2886, 0.3995], ["B", 0.3419, 0.7705, 0.1609], ["O", 0.0419, 0.5855, 0.544], ["O", 0.8079, 0.9619, 0.6444], ["Si", 0.3579, 0.6455, 0.9837], ["B", 0.3651, 0.1697, 0.5221], ["O", 0.9469, 0.0068, 0.9453], ["O", 0.6571, 0.358, 0.8491], ["O", 0.4534, 0.7789, 0.168], ["B", 0.9183, 0.9433, 0.6682], ["B", 0.5404, 0.2703, 0.5399], ["O", 0.4413, 0.5568, 0.5913], ["B", 0.0512, 0.0383, 0.9701], ["Si", 0.3837, 0.4629, 0.1472], ["O", 0.0969, 0.1017, 0.5004], ["O", 0.5493, 0.8988, 0.0227], ["O", 0.8488, 0.6682, 0.1636], ["O", 0.9253, 0.9043, 0.3217], ["Si", 0.0535, 0.1657, 0.3921], ["O", 0.5343, 0.0704, 0.8993], ["Si", 0.098, 0.6688, 0.4528], ["O", 0.6764, 0.6071, 0.2657], ["Si", 0.2989, 0.9428, 0.4893], ["B", 0.3443, 0.23, 0.1102], ["O", 0.2819, 0.9424, 0.7674], ["O", 0.4761, 0.4711, 0.7851], ["O", 0.0076, 0.7553, 0.2331], ["O", 0.0234, 0.6334, 0.0911], ["O", 0.8077, 0.1432, 0.0315], ["Si", 0.5248, 0.3816, 0.8673], ["O", 0.0096, 0.473, 0.9459], ["B", 0.1332, 0.6101, 0.6074], ["B", 0.8196, 0.5742, 0.8844], ["O", 0.1463, 0.3508, 0.5984], ["B", 0.4829, 0.8154, 0.5248], ["O", 0.9224, 0.163, 0.3972], ["B", 0.95, 0.3789, 0.9481], ["O", 0.0937, 0.1145, 0.279], ["O", 0.0054, 0.2271, 0.65], ["O", 0.9143, 0.8323, 0.6942], ["O", 0.5519, 0.4316, 0.9898], ["Si", 0.1976, 0.3318, 0.4787], ["O", 0.4799, 0.6959, 0.9737], ["O", 0.5518, 0.3021, 0.4332], ["Si", 0.8718, 0.4153, 0.7453], ["O", 0.4033, 0.8655, 0.4683], ["O", 0.2936, 0.7226, 0.0725], ["O", 0.4126, 0.1632, 0.0519], ["O", 0.4607, 0.2, 0.5697], ["Si", 0.8164, 0.1677, 0.3205], ["O", 0.72, 0.7826, 0.6801], ["O", 0.2463, 0.4435, 0.4342], ["O", 0.1863, 0.7821, 0.7406], ["B", 0.804, 0.8508, 0.673], ["O", 0.2873, 0.5, 0.2293], ["O", 0.1276, 0.0306, 0.8909], ["B", 0.6777, 0.3887, 0.6448], ["O", 0.9895, 0.4144, 0.6872], ["O", 0.773, 0.0457, 0.2918], ["O", 0.1805, 0.1191, 0.7032], ["O", 0.0998, 0.6633, 0.8977], ["Si", 0.837, 0.2581, 0.086], ["O", 0.7383, 0.8236, 0.2648], ["Si", 0.8173, 0.9296, 0.2483], ["Si", 0.8307, 0.0164, 0.0081], ["O", 0.358, 0.6168, 0.3953], ["O", 0.0038, 0.0096, 0.6694], ["O", 0.0259, 0.7746, 0.4226], ["O", 0.9474, 0.3152, 0.0394]]}, "structure_after_r2scan": {"lattice_angstrom": [[12.425, -0.045, -0.257], [-0.045, 12.183, 0.232], [-0.257, 0.232, 12.305]], "sites_fractional": [["Si", 0.6815, 0.4198, 0.9587], ["O", 0.3598, 0.0589, 0.5169], ["Si", 0.5968, 0.5021, 0.2962], ["O", 0.3142, 0.1154, 0.8709], ["O", 0.3584, 0.526, 0.035], ["O", 0.5685, 0.8852, 0.8176], ["B", 0.9566, 0.6828, 0.1614], ["O", 0.2989, 0.8163, 0.2474], ["O", 0.2242, 0.9828, 0.1824], ["O", 0.0715, 0.0827, 0.0646], ["Si", 0.2651, 0.5392, 0.3474], ["Si", 0.4245, 0.1541, 0.9301], ["O", 0.5991, 0.3252, 0.6199], ["O", 0.2337, 0.8972, 0.5858], ["Si", 0.1826, 0.6702, 0.8034], ["Si", 0.5394, 0.7738, 0.0666], ["B", 0.9926, 0.8116, 0.3219], ["O", 0.54, 0.8577, 0.613], ["O", 0.2404, 0.9453, 0.3728], ["O", 0.5531, 0.521, 0.4155], ["Si", 0.5914, 0.8007, 0.7239], ["Si", 0.1574, 0.0962, 0.1662], ["O", 0.5397, 0.6792, 0.7419], ["B", 0.2555, 0.9145, 0.2686], ["O", 0.8437, 0.2369, 0.2117], ["O", 0.2398, 0.1986, 0.1474], ["O", 0.2079, 0.6732, 0.546], ["O", 0.7183, 0.2135, 0.3807], ["O", 0.1579, 0.5763, 0.7148], ["O", 0.7249, 0.983, 0.9277], ["O", 0.8862, 0.6542, 0.9212], ["Si", 0.7344, 0.6987, 0.1996], ["O", 0.8404, 0.944, 0.1129], ["O", 0.2819, 0.2329, 0.4855], ["O", 0.7404, 0.5329, 0.9253], ["Si", 0.5236, 0.5562, 0.6974], ["O", 0.5342, 0.7204, 0.4813], ["O", 0.4404, 0.2782, 0.8816], ["O", 0.854, 0.5427, 0.7715], ["O", 0.3792, 0.3317, 0.1343], ["O", 0.6406, 0.5066, 0.6716], ["B", 0.6453, 0.2962, 0.3736], ["Si", 0.0681, 0.1086, 0.6214], ["O", 0.6588, 0.3849, 0.3038], ["O", 0.8937, 0.3491, 0.8595], ["Si", 0.5952, 0.964, 0.9178], ["Si", 0.4718, 0.6043, 0.4678], ["Si", 0.0036, 0.6089, 0.9636], ["O", 0.778, 0.3708, 0.6675], ["B", 0.2283, 0.8717, 0.6941], ["B", 0.0423, 0.3262, 0.6339], ["Si", 0.2197, 0.0499, 0.8104], ["O", 0.6555, 0.7203, 0.094], ["O", 0.4982, 0.4991, 0.2061], ["O", 0.7452, 0.3509, 0.0532], ["O", 0.2979, 0.6568, 0.8683], ["O", 0.1551, 0.611, 0.3435], ["O", 0.0966, 0.2874, 0.3922], ["B", 0.3523, 0.7741, 0.164], ["O", 0.0498, 0.5844, 0.5394], ["O", 0.8067, 0.9595, 0.6664], ["Si", 0.3564, 0.6517, 0.9875], ["B", 0.3641, 0.1692, 0.5258], ["O", 0.9406, 0.0116, 0.9388], ["O", 0.6428, 0.3509, 0.85], ["O", 0.4634, 0.7762, 0.1715], ["B", 0.9174, 0.9372, 0.677], ["B", 0.537, 0.2758, 0.5434], ["O", 0.4449, 0.5586, 0.5891], ["B", 0.0458, 0.0402, 0.965], ["Si", 0.3833, 0.462, 0.151], ["O", 0.0972, 0.0953, 0.4953], ["O", 0.556, 0.9, 0.0266], ["O", 0.8498, 0.6557, 0.1636], ["O", 0.9336, 0.9056, 0.3162], ["Si", 0.0518, 0.1619, 0.3853], ["O", 0.5266, 0.0774, 0.9078], ["Si", 0.111, 0.6665, 0.4498], ["O", 0.6809, 0.6009, 0.2713], ["Si", 0.3077, 0.942, 0.4887], ["B", 0.3394, 0.2299, 0.1134], ["O", 0.2727, 0.9387, 0.7714], ["O", 0.4673, 0.4751, 0.7865], ["O", 0.0036, 0.753, 0.2318], ["O", 0.0217, 0.639, 0.0889], ["O", 0.8075, 0.1474, 0.0264], ["Si", 0.5159, 0.3835, 0.8721], ["O", 0.0097, 0.4768, 0.9506], ["B", 0.1396, 0.6058, 0.6084], ["B", 0.8234, 0.5786, 0.8691], ["O", 0.1399, 0.3501, 0.5905], ["B", 0.4935, 0.8139, 0.5219], ["O", 0.9226, 0.1551, 0.392], ["B", 0.9529, 0.3806, 0.9503], ["O", 0.0893, 0.1145, 0.2728], ["O", 0.0011, 0.221, 0.6347], ["O", 0.9148, 0.8259, 0.7105], ["O", 0.5553, 0.4396, 0.988], ["Si", 0.1929, 0.3274, 0.4756], ["O", 0.4769, 0.7016, 0.9757], ["O", 0.5562, 0.2862, 0.4347], ["Si", 0.8769, 0.4169, 0.7414], ["O", 0.4053, 0.8589, 0.4716], ["O", 0.2991, 0.7268, 0.0774], ["O", 0.4021, 0.1593, 0.0587], ["O", 0.4516, 0.2154, 0.5772], ["Si", 0.8139, 0.1607, 0.3164], ["O", 0.7211, 0.7815, 0.7209], ["O", 0.2504, 0.4373, 0.4324], ["O", 0.1741, 0.7822, 0.7307], ["B", 0.8044, 0.8481, 0.7014], ["O", 0.2882, 0.4965, 0.229], ["O", 0.1213, 0.0264, 0.8899], ["B", 0.6724, 0.4008, 0.6544], ["O", 0.9868, 0.4071, 0.6783], ["O", 0.7731, 0.0383, 0.2845], ["O", 0.1745, 0.1167, 0.7015], ["O", 0.0956, 0.6669, 0.8954], ["Si", 0.8376, 0.2606, 0.0831], ["O", 0.7496, 0.8154, 0.2605], ["Si", 0.8227, 0.9261, 0.2424], ["Si", 0.8285, 0.0208, 0.0021], ["O", 0.3648, 0.6137, 0.3902], ["O", 0.0028, 0.0009, 0.6609], ["O", 0.0436, 0.7768, 0.4175], ["O", 0.9498, 0.3148, 0.0428]]}, "run_times": ["r²SCAN and HSE06 on the channel's crystal in our DFT code (4 atoms): 11 s on 16 vCPUs (Intel Xeon).", "melt, quench and vibrations of the glass with PET-MAD, 6 runs (126 atoms): 2,717 to 3,313 s each on 4 vCPUs (AMD EPYC).", "r²SCAN relaxation of the glass in our DFT code, 6 runs (126 atoms): 132 to 753 s each on 16 vCPUs (AMD EPYC, Intel Xeon).", "levels of the glass in our DFT code, once with HSE06 and twice with dielectric-dependent PBE0, 6 runs (126 atoms): 256 to 640 s each on 16 vCPUs (AMD EPYC, Intel Xeon).", "melt and quench of the insulator on the channel with PET-MAD, 10 runs (303 atoms): 799 to 2,002 s each on 16 vCPUs (AMD EPYC, Intel Xeon).", "r²SCAN relaxation of the stack in our DFT code, 10 runs (393 atoms): 283 to 807 s each on 16 vCPUs (AMD EPYC)."]}